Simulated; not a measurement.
{"formula": "Ca2(PO4)Cl", "space_group": "Pbcm", "property": "orbital make-up of the electronic states", "method": {"name": "r²SCAN, with Löwdin's projections of the states", "program": "our DFT code", "known_error": "In our tests on 61 crystals, our DFT code and VASP agreed within 0.05 eV on a centre and 1 point on a share nine times in ten, but another choice of orbitals often changes a share by 10 to 60% of itself, and typically moves a centre by 0.1 eV, or by 0.3 for an early metal's d and 0.7 for a metal's p."}, "notes": ["Our DFT code projects the states on free atoms' orbitals, made orthogonal by Löwdin's method, and our own script averages over energy, so counts and shares are approximate.", "A shell's centre is the mean energy of the middle 80% of its filled states, over all its element's atoms, and its marks are the means around their 10% and 90% points. Its count includes its share of the bonds, so a formally empty shell has one too.", "What a shell has below the lowest energy that is counted, as in the 2s bands of N, O and F, is left out, so its count can be short.", "Energies are from the valence-band top, and states are counted down to −12 eV. A shell may have gaps between its marks, so its centre is a mean and needn't be a level. Weight in a distant band can pull a mark far out, and the centre too.", "The shares of the highest filled and the lowest empty state are means over any states that are degenerate with them. Those within 0.3 eV can differ, since a flatter band nearby can outweigh that state.", "The empty d shell of Ca is projected on for the shares, and not for the counts.", "The d shell of Ca is wide enough to take in part of the neighbours' states, so its weight in the filled states can be too high.", "The remaining notes are on the crystal's structure and ground state.", "The gap in r²SCAN is typically 20 to 30% too narrow, by our tests."], "caution": "Some of these results are doubtful; see the notes after them.", "values": {"filled_shells": {"P 3p": {"electrons_per_atom": 1.0, "centre_eV": -4.89, "lower_mark_eV": -5.2, "upper_mark_eV": -3.4}, "O 2p": {"electrons_per_atom": 5.2, "centre_eV": -2.54, "lower_mark_eV": -5.5, "upper_mark_eV": -0.6}, "Cl 3p": {"electrons_per_atom": 5.8, "centre_eV": -1.37, "lower_mark_eV": -2.6, "upper_mark_eV": -0.4}}, "shares_within_0.3_eV_of_the_valence_band_top_percent": {"Cl 3p": 49, "O 2p": 48, "Ca 3d": 2, "the rest": 1}, "shares_within_0.3_eV_of_the_conduction_band_bottom_percent": {"Ca 3d": 26, "O 2p": 1, "Cl 3p": 1, "the rest": 72}, "shares_of_the_highest_filled_state_percent": {"Cl 3p": 58, "O 2p": 40, "Ca 3d": 1, "the rest": 1}, "shares_of_the_lowest_empty_state_percent": {"Ca 3d": 20, "the rest": 79}}, "structure": {"cell": {"a": 6.169, "b": 6.984, "c": 10.798}, "sites": [["Ca", "4c", 0.1323, 0.25, 0], ["Ca", "4d", 0.37, 0.5286, 0.25], ["P", "4c", 0.6358, 0.25, 0], ["O", "8e", 0.217, 0.576, 0.0231], ["O", "8e", 0.4878, 0.2284, 0.6151], ["Cl", "4d", 0.0124, 0.2878, 0.25]], "relaxed_in": "r²SCAN", "starting_structure": "a measured one from the Crystallography Open Database"}, "ground_state": {"method": "r²SCAN", "program": "our DFT code", "energy_above_hull_meV_per_atom": 0, "magnetic_order": "none"}, "notes_on_the_results": {"notes": ["The rest of the states lies in shells that aren't named, such as most elements' outer s, or in no orbital, as between the atoms. At the conduction-band bottom it is so large that the named shells are a poor description. Most metals' empty p shells aren't projected on, so their neighbours' counts and shares take in part of that weight."]}, "run_times": {"this_property": ["Our DFT code, r²SCAN single point with density of states, 2 runs (32 atoms, 48 k-points, 432-point k-mesh for the density of states): 44 to 54 s each on 16 vCPUs (AMD EPYC).", "Of these, the runs added for the analysis of the shells (methods run: r²SCAN) used 14 vCPU-minutes.", "Of these, the runs added for the analysis of the band edges (methods run: r²SCAN) used 12 vCPU-minutes.", "A calculation may also rest on runs that weren't added for it."]}}